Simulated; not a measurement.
{"formula": "Rb2NpZrO6", "space_group": "Fm-3m", "property": "relaxed structure and formation energy", "method": {"name": "r²SCAN", "program": "dft", "known_error": "On compounds of Pa to Cm in our tests, with or without rVV10, it missed over 50 measured formation enthalpies by 0.07 to 0.08 eV per atom and 147 volumes by 2.2% on average."}, "notes": ["A learned potential took the relaxation's first steps, and DFT finished it. No distortion of lower symmetry was looked for, except any that an order of spins or orbitals brings, so the crystal may be unstable against one.", "The values with spin–orbit coupling rest on a further run, with no atom moved and the spins started along c. All the others leave it out. With Pa to Cm we haven't tested the coupling's effect on the formation energy against measurement, and it can differ much between functionals and between programs.", "The hull is built from a list of measured and predicted phases of these elements, in the same method. Most of those were relaxed by a learned potential and then loosely by DFT, which in a few left the potential's cell as it was.", "In our tests the cohesive energies of 22 transition metals missed by 0.4 eV per atom on average, and a compound carries its elements' errors in proportion.", "In our tests the cohesive energies of Th to Cm missed by up to 1 eV per atom.", "The formation energy is relative to bcc Rb, α-Np, ω-Zr (lower in r²SCAN than its usual form) and O₂ molecules.", "Our list of phases has no other structure of this formula, so none was compared.", "A partly filled 5f shell has several states in r²SCAN, and a calculation can end in one that is up to 0.1 eV per atom above the lowest, with another gap and another ranking of the magnetic orders.", "The moments on neptunium are the spins alone, without the orbital moment, which opposes the spin and is usually as large or larger. The real moments on neptunium, and their order, may be quite different, or they may vanish.", "Neptunium has no stable isotope, so this crystal is radioactive.", "Its gap is called direct or indirect in the zone of the magnetic cell, which is twice as large as the crystal's primitive cell and folds its bands. r²SCAN puts the filled 5f levels of neptunium too high and the empty ones too low, so the real gap may be much wider than r²SCAN's, as it was by 1.5 to 2 eV in our tests of three dioxides.", "With spin–orbit coupling a gap in r²SCAN is usually too narrow, so it needn't be nearer the real one than the gap without.", "r²SCAN can choose the wrong magnetic order, or give one to a crystal that really has none."], "structure": {"cell": {"a": 8.415}, "sites": [["Rb", "8c", 0.25, 0.25, 0.25], ["Np", "4a", 0, 0, 0], ["Zr", "4b", 0.5, 0.5, 0.5], ["O", "24e", 0.2477, 0, 0]], "relaxed_in": "r²SCAN", "before_relaxation": {"source": "a calculated one from the Alexandria database", "space_group": "Fm-3m", "cell": {"a": 8.505}, "sites": [["Rb", "8c", 0.25, 0.25, 0.25], ["Np", "4a", 0, 0, 0], ["Zr", "4b", 0.5, 0.5, 0.5], ["O", "24e", 0.2471, 0, 0]]}}, "values": {"formation_energy_eV_per_atom": -2.975, "energy_above_hull_meV_per_atom": 43, "cohesive_energy_eV_per_atom": 5.83, "band_gap_eV": 2.08, "gap_is_direct": true, "least_direct_gap_eV": 2.08, "density_g_per_cm3": 6.64, "volume_Å3_per_atom": 14.89, "magnetic_order": "antiferromagnetic", "kind_of_order_is_decided_in_this_method": true, "net_moment_μB_per_formula_unit": 0.0, "formation_energy_with_spin_orbit_eV_per_atom": -3.004, "band_gap_with_spin_orbit_eV": 1.85, "dimensions_of_bonding": 3, "is_polar": false, "nearest_neighbours_Å": {"Np–O": 2.08, "Zr–O": 2.12, "Rb–O": 2.98}, "neighbours": {"Rb": "12 O at 2.98 Å [RbO₁₂ cuboctahedron]", "Np": "6 O at 2.08 Å [NpO₆ octahedron]", "Zr": "6 O at 2.12 Å [ZrO₆ octahedron]", "O": "1 Np at 2.08 Å, 1 Zr at 2.12 Å and 4 Rb at 2.98 Å"}, "shortest_distances_of_other_pairs_Å": {"Rb–Np": 3.64, "Rb–Zr": 3.64}, "lowest_mixture_of_other_formulas": [{"formula": "Rb2NpO4", "space_group": "I4/mmm", "share_of_atoms": 0.7, "formation_energy_eV_per_atom": -2.708, "structure_is_from": "the Materials Project"}, {"formula": "ZrO2", "space_group": "P2_1/c", "share_of_atoms": 0.3, "formation_energy_eV_per_atom": -3.742, "structure_is_from": "the Materials Project"}], "energy_above_that_mixture_meV_per_atom": 43}, "notes_on_the_results": {"notes": ["Through its 6 O, Np shares corners with 6 Zr. Through its 6 O, Zr shares corners with 6 Np. That count leaves out Rb."]}, "run_times": {"relaxation_and_ground_state": ["The learned potential PET-OMat, first guess at the structure, which DFT may not use (10 atoms): 7 s on 4 vCPUs (AMD EPYC).", "r²SCAN single point, 8 runs: from 4 s (10 atoms, 4×4×4 k-mesh, light settings) to 21 s (20 atoms, 32 k-points, spin-polarised, light settings) on 4 vCPUs (Intel Xeon), summing to 2.0 min.", "r²SCAN single point, 3 runs (20 atoms, spin-polarised): from 8 s (32 k-points, light settings) to 37 s (256 k-points) on 16 vCPUs, summing to 64 s.", "r²SCAN relaxation (10 atoms, 4×4×4 k-mesh, spin-polarised, 4 steps): 24 s on 4 vCPUs (Intel Xeon).", "r²SCAN single point with band energies, 2 runs (20 atoms, 256 k-points, spin-polarised): 34 s (bands at 28 k-points) and 47 s (bands at 40 k-points) on 16 vCPUs (Intel Xeon).", "r²SCAN single point with band energies (20 atoms, 25 k-points, bands at 9 k-points, spin-polarised): 27 s on 4 vCPUs (Intel Xeon).", "r²SCAN+SOC single point with band energies, 2 runs (20 atoms, 25 k-points): 64 s (bands at 9 k-points) and 7.7 min (with a search for the band edges over many further k-points) on 16 vCPUs (Intel Xeon).", "Together these used 3.2 vCPU-hours."]}}